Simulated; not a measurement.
{"formula": "C26H32Cl4N4O2Pt", "space_group": "P-1", "property": "orbital make-up of the electronic states", "method": {"name": "r²SCAN+rVV10, with Löwdin's projections of the states", "program": "our DFT code", "known_error": "In our tests on 61 crystals, our DFT code and VASP agreed within 0.05 eV on a centre and 1 point on a share nine times in ten, but another choice of orbitals often changes a share by 10 to 60% of itself, and typically moves a centre by 0.1 eV, or by 0.3 for an early metal's d and 0.7 for a metal's p."}, "notes": ["Our DFT code projects the states on free atoms' orbitals, made orthogonal by Löwdin's method, and our own script averages over energy, so counts and shares are approximate.", "A shell's centre is the mean energy of the middle 80% of its filled states, over all its element's atoms, and its marks are the means around their 10% and 90% points. Its count includes its share of the bonds, so a formally empty shell has one too.", "Energies are from the valence-band top, and states are counted down to −12 eV. A shell may have gaps between its marks, so its centre is a mean and needn't be a level. Weight in a distant band can pull a mark far out, and the centre too.", "The shares of the highest filled and the lowest empty state are means over any states that are degenerate with them. Those within 0.3 eV can differ, since a flatter band nearby can outweigh that state.", "The rest of the states lies in shells that aren't named, such as most elements' outer s, or in no orbital, as between the atoms. Most metals' empty p shells aren't projected on, so their neighbours' counts and shares take in part of that weight.", "These states are calculated without spin–orbit coupling, which would split Pt 5d."], "caution": "Some of these results are doubtful; see the notes after them.", "values": {"filled_shells": {"N 2p": {"electrons_per_atom": 3.3, "centre_eV": -5.11, "lower_mark_eV": -10.1, "upper_mark_eV": -2.1}, "H 1s": {"electrons_per_atom": 0.7, "centre_eV": -4.84, "lower_mark_eV": -9.5, "upper_mark_eV": -2.7}, "Pt 5d": {"electrons_per_atom": 7.9, "centre_eV": -4.27, "lower_mark_eV": -6.5, "upper_mark_eV": -1.0}, "C 2p": {"electrons_per_atom": 2.8, "centre_eV": -4.62, "lower_mark_eV": -8.6, "upper_mark_eV": -1.4}, "O 2p": {"electrons_per_atom": 3.8, "centre_eV": -6.22, "lower_mark_eV": -10.4, "upper_mark_eV": -3.2}, "Cl 3p": {"electrons_per_atom": 5.4, "centre_eV": -2.12, "lower_mark_eV": -5.1, "upper_mark_eV": -0.9}}, "shares_within_0.3_eV_of_the_valence_band_top_percent": {"C 2p": 87, "H 1s": 6, "Cl 3p": 5, "N 2p": 1, "the rest": 1}, "shares_within_0.3_eV_of_the_conduction_band_bottom_percent": {"Cl 3p": 41, "Pt 5d": 39, "N 2p": 8, "C 2p": 1, "O 2p": 1, "the rest": 9}, "shares_of_the_highest_filled_state_percent": {"C 2p": 88, "H 1s": 6, "Cl 3p": 5, "the rest": 1}, "shares_of_the_lowest_empty_state_percent": {"Cl 3p": 56, "Pt 5d": 36, "C 2p": 1, "N 2p": 1, "the rest": 6}}, "structure": {"cell": {"a": 6.617, "b": 9.923, "c": 11.808, "alpha": 65.94, "beta": 80.79, "gamma": 74.85}, "sites": [["N", "2i", 0.1383, 0.1829, 0.9025], ["N", "2i", 0.249, 0.3762, 0.7486], ["H", "2i", 0.097, 0.8668, 0.6526], ["H", "2i", 0.1041, 0.4364, 0.0905], ["H", "2i", 0.1163, 0.67, 0.7277], ["H", "2i", 0.1789, 0.4411, 0.3571], ["H", "2i", 0.1648, 0.1528, 0.1461], ["H", "2i", 0.2114, 0.0877, 0.4602], ["H", "2i", 0.2288, 0.5891, 0.2157], ["H", "2i", 0.3016, 0.3306, 0.1967], ["H", "2i", 0.3314, 0.7379, 0.6361], ["H", "2i", 0.3447, 0.5925, 0.5044], ["H", "2i", 0.3718, 0.4283, 0.0389], ["H", "2i", 0.4046, 0.5157, 0.3345], ["H", "2i", 0.4289, 0.1505, 0.0927], ["H", "2i", 0.4494, 0.9645, 0.6441], ["H", "2i", 0.4634, 0.0755, 0.7263], ["H", "2i", 0.4673, 0.8632, 0.4337], ["Pt", "1a", 0, 0, 0], ["C", "2i", 0.078, 0.2523, 0.67], ["C", "2i", 0.0787, 0.7563, 0.5323], ["C", "2i", 0.1185, 0.1587, 0.5081], ["C", "2i", 0.1176, 0.6551, 0.3722], ["C", "2i", 0.1573, 0.2658, 0.7739], ["C", "2i", 0.1602, 0.7591, 0.6423], ["C", "2i", 0.1933, 0.6628, 0.4719], ["C", "2i", 0.2019, 0.1631, 0.6075], ["C", "2i", 0.2392, 0.5447, 0.3162], ["C", "2i", 0.2254, 0.2509, 0.9524], ["C", "2i", 0.2609, 0.3634, 0.1018], ["C", "2i", 0.2692, 0.2204, 0.0804], ["C", "2i", 0.4229, 0.0802, 0.6387], ["O", "2i", 0.291, 0.367, 0.8648], ["Cl", "2i", 0.1874, 0.8683, 0.8786], ["Cl", "2i", 0.2864, 0.8873, 0.1234]], "relaxed_in": "r²SCAN+rVV10", "starting_structure": "a measured one from the Crystallography Open Database"}, "ground_state": {"method": "r²SCAN+rVV10", "program": "our DFT code", "energy_above_hull_meV_per_atom": 245, "magnetic_order": "none"}, "notes_on_the_results": {"notes": ["What a shell has below the lowest energy that is counted, as in the 2s bands of N, O and F, is left out, so its count can be short. That limit may run through a band here, so the marks and centres of N 2p and O 2p may depend on it.", "The remaining notes are on the crystal's structure and ground state.", "In our tests on crystals of molecules, so narrow a gap in r²SCAN+rVV10 was typically 25 to 40% narrower than HSE06's."]}, "run_times": {"this_property": ["Our DFT code, r²SCAN+rVV10 single point with density of states (69 atoms, 36 k-points, 378-point k-mesh for the density of states): 3.0 min on 16 vCPUs (AMD EPYC)."]}}